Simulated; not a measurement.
{"formula": "Nd3UO6Cl3", "space_group": "P6_3/m", "property": "orbital make-up of the electronic states", "method": {"name": "r²SCAN, with Löwdin's projections of the states", "program": "our DFT code", "known_error": "In our tests on 61 crystals, our DFT code and VASP agreed within 0.05 eV on a centre and 1 point on a share nine times in ten, but another choice of orbitals often changes a share by 10 to 60% of itself, and typically moves a centre by 0.1 eV, or by 0.3 for an early metal's d and 0.7 for a metal's p."}, "notes": ["Our DFT code projects the states on free atoms' orbitals, made orthogonal by Löwdin's method, and our own script averages over energy, so counts and shares are approximate.", "A shell's centre is the mean energy of the middle 80% of its filled states, over all its element's atoms, and its marks are the means around their 10% and 90% points. Its count includes its share of the bonds, so a formally empty shell has one too.", "What a shell has below the lowest energy that is counted, as in the 2s bands of N, O and F, is left out, so its count can be short.", "Energies are from the valence-band top, and states are counted down to −12 eV. A shell may have gaps between its marks, so its centre is a mean and needn't be a level. Weight in a distant band can pull a mark far out, and the centre too.", "In reality the 5f states of U are much changed by spin–orbit coupling and by correlation, which are left out, so their figures are only a rough guide.", "The shares of the highest filled and the lowest empty state are means over any states that are degenerate with them. Those within 0.3 eV can differ, since a flatter band nearby can outweigh that state.", "The rest of the states lies in shells that aren't named, such as most elements' outer s, or in no orbital, as between the atoms. Most metals' empty p shells aren't projected on, so their neighbours' counts and shares take in part of that weight.", "The d shells of Nd and U are wide enough to take in part of the neighbours' states, so their weight in the filled states can be too high.", "The remaining notes are on the crystal's structure and ground state.", "Nd is calculated as trivalent, with its 4f electrons held in the core, so their moment and levels are left out. Its PAW file is pslibrary's, regenerated with an added f projector that was set by agreement with VASP.", "Where empty 5f levels set the gap, that in r²SCAN can be far narrower than a hybrid functional's, and we haven't tested it against measurement.", "With spin–orbit coupling a gap in r²SCAN is usually too narrow, so it needn't be nearer the real one than the gap without.", "The ground state's values with spin–orbit coupling are our DFT code's without it, plus the changes that VASP finds in r²SCAN, since our DFT code can't add it with our PAW files that hold 4f electrons in the core."], "caution": "The crystal's structure or ground state is in some doubt; see the notes after the results.", "structure": {"cell": {"a": 9.412, "c": 5.552}, "sites": [["Nd", "6h", 0.4047, 0.0905, 0.25], ["U", "2c", "1/3", "2/3", 0.25], ["O", "12i", 0.151, 0.5164, 0.006], ["Cl", "6h", 0.0587, 0.8104, 0.25]], "relaxed_in": "r²SCAN", "starting_structure": "a calculated one from the Materials Project"}, "values": {"filled_shells": {"Nd 5d": {"electrons_per_atom": 1.2, "centre_eV": -3.19, "lower_mark_eV": -4.4, "upper_mark_eV": -1.6}, "U 6d": {"electrons_per_atom": 1.7, "centre_eV": -3.96, "lower_mark_eV": -4.7, "upper_mark_eV": -2.2}, "U 5f": {"electrons_per_atom": 2.4, "centre_eV": -2.42, "lower_mark_eV": -3.8, "upper_mark_eV": -0.9}, "O 2p": {"electrons_per_atom": 4.7, "centre_eV": -2.67, "lower_mark_eV": -4.3, "upper_mark_eV": -1.1}, "Cl 3p": {"electrons_per_atom": 5.4, "centre_eV": -2.5, "lower_mark_eV": -4.0, "upper_mark_eV": -1.4}}, "shares_within_0.3_eV_of_the_valence_band_top_percent": {"O 2p": 74, "U 5f": 11, "Cl 3p": 4, "Nd 5d": 2, "the rest": 9}, "shares_within_0.3_eV_of_the_conduction_band_bottom_percent": {"U 5f": 85, "O 2p": 5, "Cl 3p": 3, "Nd 5d": 3, "U 6d": 1, "the rest": 3}, "shares_of_the_highest_filled_state_percent": {"O 2p": 76, "U 5f": 10, "Cl 3p": 5, "the rest": 9}, "shares_of_the_lowest_empty_state_percent": {"U 5f": 84, "Nd 5d": 5, "Cl 3p": 4, "O 2p": 2, "U 6d": 1, "the rest": 4}}, "ground_state": {"method": "r²SCAN", "program": "our DFT code", "energy_above_hull_meV_per_atom": 0, "magnetic_order_without_4f_moments": "none"}, "notes_on_the_results": {"notes": ["The remaining notes are on the crystal's structure and ground state.", "The ground state's band edges weren't searched for again with spin–orbit coupling, so its gap with that may be too wide."]}, "run_times": {"this_property": ["Our DFT code, r²SCAN single point with density of states (26 atoms, 45 k-points, 490-point k-mesh for the density of states): 38 s on 16 vCPUs (AMD EPYC)."]}}